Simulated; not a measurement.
{"material": "amorphous SiO₂/largely crystalline HfO₂ with an oxide layer of 50% V and 50% Zr", "family": "dipole layers between amorphous silica and largely crystalline hafnia", "design": {"dopant": "V", "codopant": "Zr", "share": 50}, "added_cations_1e14_per_cm2": {"V": 3.63, "Zr": 3.63}, "method": "Learned potentials made this structure. NEP89 quenched the two films, and PET-MAD relaxed them, and then, with every mass set to 25 u, melted the middle of the stack at 5000 K, held it at 3200 K for 4.5 ps, cooled it to 1400 K in 9 ps and then to 100 K, and relaxed it. r²SCAN at 500 eV (PAW, Γ point, dipole correction) then relaxed it for up to 12 steps, towards 0.12 eV/Å. Atoms tagged 0 stayed where the potentials put them, and those tagged 2 moved as one body. The undoped stacks' and crystalline oxides' values were calculated beforehand in the DFT code, with the same PAW files. A threshold shift is the vacuum step of a blank, which is the same stack with a layer of HfO₂, less this stack's.", "check_against_measurements": "This method missed its check: for six elements, differences between mean shifts were 0.32 V off, where 0.25 was allowed and predicting no change gives 0.44. That supports a large change's direction, and not its size. The other quantities are unchecked. No measured shift was compared for V. No measured shift was compared for Zr.", "limits": "There is no silicon channel, gate metal or fixed charge, and the layer was put at the interface by hand. The potentials have no explicit long-range electrostatics. PET-MAD's energies favour large dipoles more than r²SCAN's do, so it probably exaggerates differences between layers. The slab's free faces can set its gap. The melt's height is fixed by an assumed volume for each oxide, which the added thickness mostly repeats.", "note": "This is one small glass. Its step scatters from glass to glass by 0.6 to 1.2 V, depending on the layer, so only the mean of many is a prediction. A state's shares are as the DFT code divides it among the atoms, and another division would give other shares.", "zero_of_the_shifts": "The blank only adds HfO₂ to HfO₂, which should shift nothing, yet its vacuum step lies 0.26 ± 0.05 V from that of the stack with no layer, for an unknown cause. So the zero of these shifts is unsure by about that much, and those from the blank were mostly more negative than the measured ones. This layer's mean shift is negative from the blank and positive from the stack with no layer, so the calculation doesn't show which way it moves a threshold.", "threshold_shift_of_all_cells_V": {"mean": -0.211, "standard_error": 0.069, "cells": 127, "mean_from_the_stack_with_no_layer": 0.052}, "r2SCAN": {"vacuum_step_hafnia_less_silica_eV": -0.953, "slab_gap_eV": 1.804, "highest_filled_state_shares": {"Si": 0.0, "O": 0.95, "Hf": 0.05, "Zr": 0.0, "V": 0.0}, "lowest_empty_state_shares": {"Si": 0.01, "O": 0.24, "Hf": 0.01, "Zr": 0.0, "V": 0.74}, "threshold_shift_V": -0.9, "largest_force_left_eV_per_angstrom": 0.301, "dopants": {"V": {"effective_coordination_number": 3.91, "oxygen_bond_angstrom": 1.72, "share_of_its_oxygens_on_Si": 0.12, "share_of_its_oxygens_on_Hf": 0.56}, "Zr": {"effective_coordination_number": 4.76, "oxygen_bond_angstrom": 2.044, "share_of_its_oxygens_on_Si": 0.15, "share_of_its_oxygens_on_Hf": 0.65}}, "Si_O_Si_bridges": 45, "oxygens_on_one_Si": 6, "O_O_bonds": 0}, "structure_from_the_learned_potentials": {"cell_angstrom": [10.5, 10.5, 30.0], "elements": "Si Si Si O O O O O Si O O O O O O O O O Si O Si O O O Si O O O O O Si O Si O O Si Si O Si Si Si O O O Si O O O Si O O Si O Si Si O O O O O O O O Si O O O Si Si O Si Si Hf O O Hf Hf O Hf O O O O O O Hf O Hf O Hf Hf O O Hf Hf O O O O Hf O O Hf O O O O Hf Hf Hf O Hf O O O O O Hf O O O O O Hf O Hf Hf O Hf O O O Hf O Hf O O O O O Hf O O O Zr O O O O O O O O Zr Zr O Zr V O O O V O O O O V O O V", "tags": "10100011001001011011010010101011010110001111011001101101000110010101100012212221222112122222121212221112112111221111212111212122111122222121112111111111111111111111111111", "positions_angstrom": [[4.683, 8.264, 11.573], [5.356, 6.507, 6.079], [5.628, 1.389, 9.351], [4.18, 5.397, 5.918], [1.628, 4.806, 5.847], [1.114, 8.47, 8.013], [2.841, 3.217, 11.73], [8.89, 4.98, 9.808], [8.049, 5.33, 6.291], [6.78, 2.412, 8.744], [7.516, 0.824, 11.961], [6.089, 2.103, 6.227], [2.906, 4.525, 8.143], [3.284, 0.933, 12.764], [0.042, 10.028, 6.215], [8.64, 3.124, 11.567], [5.041, 4.253, 12.692], [6.75, 5.894, 5.486], [2.936, 5.601, 9.343], [5.441, 9.663, 11.931], [1.043, 8.726, 6.421], [5.331, 7.889, 10.101], [2.514, 9.02, 5.862], [9.442, 9.755, 8.547], [0.58, 1.696, 9.747], [4.476, 9.098, 7.765], [3.085, 8.506, 11.328], [7.927, 3.803, 6.8], [9.274, 6.373, 14.699], [8.487, 1.21, 6.996], [9.709, 4.08, 10.851], [2.061, 1.248, 10.293], [0.017, 8.71, 9.171], [9.832, 8.839, 14.321], [3.513, 2.834, 6.206], [2.636, 10.384, 13.827], [8.938, 1.563, 11.866], [0.571, 7.324, 5.761], [4.574, 1.642, 6.579], [4.758, 7.742, 8.599], [3.239, 1.712, 11.336], [9.893, 1.023, 10.66], [6.466, 0.033, 9.71], [4.724, 1.757, 10.659], [0.358, 5.767, 6.2], [10.428, 4.956, 12.023], [0.756, 9.27, 10.46], [5.62, 6.753, 7.662], [9.351, 6.058, 8.726], [1.572, 5.801, 10.211], [0.354, 3.278, 10.022], [4.083, 9.208, 6.185], [4.057, 5.151, 10.438], [1.226, 5.878, 11.8], [9.804, 0.37, 7.419], [9.697, 7.384, 9.564], [4.896, 7.964, 5.46], [0.142, 5.61, 7.821], [4.504, 1.344, 8.183], [7.924, 8.824, 11.462], [2.57, 5.529, 12.635], [0.369, 1.413, 8.123], [4.37, 0.25, 5.761], [3.676, 4.574, 11.901], [9.456, 5.36, 5.464], [0.762, 7.376, 12.222], [3.315, 7.041, 8.766], [1.551, 8.729, 11.731], [6.859, 10.034, 11.226], [8.207, 6.273, 7.612], [3.06, 4.377, 6.519], [7.349, 2.369, 7.208], [6.191, 7.796, 19.426], [9.955, 5.25, 24.484], [6.458, 8.057, 24.539], [8.242, 10.394, 20.409], [1.208, 9.208, 24.108], [9.957, 10.5, 24.485], [8.206, 3.957, 24.113], [6.48, 1.279, 20.863], [1.207, 7.738, 22.718], [1.205, 5.213, 22.526], [2.956, 5.25, 24.479], [4.036, 6.912, 16.374], [4.401, 8.731, 19.349], [2.957, 1.374, 23.009], [4.749, 3.56, 18.677], [8.209, 9.207, 24.112], [6.454, 2.807, 24.54], [6.456, 1.371, 23.015], [1.206, 3.958, 24.107], [8.204, 2.486, 22.726], [8.256, 1.085, 18.692], [2.958, 6.624, 23.009], [9.518, 7.677, 19.034], [4.715, 10.463, 22.527], [2.656, 5.451, 18.146], [2.958, 8.06, 24.535], [4.712, 5.214, 22.528], [4.707, 3.958, 24.11], [8.25, 0.245, 15.734], [5.745, 9.077, 16.389], [9.746, 2.409, 18.226], [8.207, 7.737, 22.723], [6.506, 9.241, 20.803], [6.278, 3.923, 20.685], [8.206, 5.21, 22.529], [5.101, 7.971, 14.817], [1.383, 5.437, 20.067], [4.501, 5.116, 17.368], [4.709, 7.738, 22.721], [9.954, 1.372, 23.012], [7.669, 9.066, 18.579], [8.223, 3.579, 19.138], [1.405, 9.754, 12.946], [6.421, 6.462, 20.962], [8.206, 10.461, 22.53], [4.782, 10.395, 20.353], [6.456, 5.248, 24.486], [9.899, 6.121, 20.654], [3.693, 9.315, 14.358], [0.954, 7.109, 18.828], [1.205, 10.463, 22.525], [6.44, 2.492, 19.184], [9.96, 8.059, 24.535], [2.383, 7.491, 17.406], [4.71, 9.208, 24.11], [1.204, 2.487, 22.718], [7.969, 5.119, 20.425], [2.154, 9.504, 17.357], [3.098, 1.074, 20.818], [2.675, 3.802, 20.558], [6.458, 6.621, 23.013], [4.707, 2.488, 22.72], [9.956, 6.622, 23.011], [6.457, 10.498, 24.488], [2.958, 0.0, 24.478], [7.008, 8.295, 14.169], [2.955, 2.81, 24.533], [9.939, 1.428, 20.866], [4.454, 4.841, 20.468], [3.013, 6.338, 20.872], [9.957, 2.809, 24.537], [1.315, 7.116, 15.775], [1.392, 2.098, 20.412], [9.704, 1.448, 13.278], [0.421, 3.684, 19.35], [9.586, 8.0, 16.986], [4.882, 7.264, 12.791], [0.076, 1.435, 16.534], [5.714, 5.867, 14.789], [6.564, 4.783, 16.892], [7.903, 6.495, 18.952], [8.366, 7.701, 13.066], [6.898, 10.405, 17.159], [7.468, 5.873, 12.633], [9.977, 0.39, 14.866], [6.368, 4.985, 13.553], [3.094, 1.605, 17.041], [6.668, 2.188, 16.898], [1.005, 1.177, 18.678], [1.807, 0.689, 17.04], [9.055, 3.537, 16.617], [5.521, 0.683, 18.631], [1.706, 0.442, 15.059], [5.084, 6.112, 18.888], [10.159, 7.528, 15.474], [7.199, 3.688, 14.424], [9.658, 9.058, 20.361], [7.422, 3.538, 16.18]]}, "structure_after_r2SCAN": {"cell_angstrom": [10.5, 10.5, 30.0], "elements": "Si Si Si O O O O O Si O O O O O O O O O Si O Si O O O Si O O O O O Si O Si O O Si Si O Si Si Si O O O Si O O O Si O O Si O Si Si O O O O O O O O Si O O O Si Si O Si Si Hf O O Hf Hf O Hf O O O O O O Hf O Hf O Hf Hf O O Hf Hf O O O O Hf O O Hf O O O O Hf Hf Hf O Hf O O O O O Hf O O O O O Hf O Hf Hf O Hf O O O Hf O Hf O O O O O Hf O O O Zr O O O O O O O O Zr Zr O Zr V O O O V O O O O V O O V", "tags": "10100011001001011011010010101011010110001111011001101101000110010101100012212221222112122222121212221112112111221111212111212122111122222121112111111111111111111111111111", "positions_angstrom": [[4.786, 8.213, 11.595], [5.356, 6.507, 6.079], [5.643, 1.384, 9.353], [4.18, 5.397, 5.918], [1.628, 4.806, 5.847], [1.114, 8.47, 8.013], [2.849, 3.268, 11.721], [8.884, 4.987, 9.801], [8.049, 5.33, 6.291], [6.78, 2.412, 8.744], [7.578, 0.841, 12.022], [6.089, 2.103, 6.227], [2.906, 4.525, 8.143], [3.379, 1.006, 12.711], [0.042, 10.028, 6.215], [8.622, 3.152, 11.522], [5.047, 4.379, 12.708], [6.75, 5.894, 5.486], [2.932, 5.604, 9.342], [5.544, 9.605, 11.993], [1.043, 8.726, 6.421], [5.367, 7.883, 10.09], [2.514, 9.02, 5.862], [9.442, 9.755, 8.547], [0.586, 1.722, 9.735], [4.476, 9.098, 7.765], [3.175, 8.43, 11.392], [7.927, 3.803, 6.8], [9.812, 6.628, 14.695], [8.487, 1.21, 6.996], [9.711, 4.109, 10.85], [2.076, 1.296, 10.273], [0.017, 8.71, 9.171], [10.0, 9.135, 14.392], [3.513, 2.834, 6.206], [2.703, 10.485, 13.77], [8.975, 1.61, 11.836], [0.571, 7.324, 5.761], [4.574, 1.642, 6.579], [4.758, 7.742, 8.599], [3.263, 1.776, 11.297], [9.884, 1.032, 10.609], [6.491, 0.05, 9.783], [4.745, 1.824, 10.632], [0.358, 5.767, 6.2], [10.418, 5.006, 12.015], [0.835, 9.262, 10.424], [5.62, 6.753, 7.662], [9.351, 6.058, 8.726], [1.575, 5.822, 10.214], [0.362, 3.302, 10.029], [4.083, 9.208, 6.185], [4.064, 5.18, 10.432], [1.223, 5.918, 11.803], [9.804, 0.37, 7.419], [9.703, 7.385, 9.563], [4.896, 7.964, 5.46], [0.142, 5.61, 7.821], [4.504, 1.344, 8.183], [8.051, 8.866, 11.559], [2.569, 5.571, 12.638], [0.369, 1.413, 8.123], [4.37, 0.25, 5.761], [3.677, 4.624, 11.901], [9.456, 5.36, 5.464], [0.795, 7.433, 12.221], [3.315, 7.041, 8.766], [1.633, 8.754, 11.711], [6.951, 10.035, 11.288], [8.207, 6.273, 7.612], [3.06, 4.377, 6.519], [7.349, 2.369, 7.208], [6.383, 8.155, 19.293], [10.125, 5.656, 24.374], [6.628, 8.463, 24.429], [8.353, 10.807, 20.293], [1.378, 9.614, 23.998], [10.127, 10.906, 24.375], [8.376, 4.364, 24.003], [6.608, 1.664, 20.755], [1.377, 8.144, 22.608], [1.375, 5.62, 22.416], [3.126, 5.656, 24.37], [4.277, 7.473, 16.538], [4.438, 9.063, 19.144], [3.127, 1.78, 22.9], [4.911, 3.982, 18.561], [8.379, 9.613, 24.003], [6.624, 3.214, 24.43], [6.626, 1.777, 22.905], [1.376, 4.364, 23.998], [8.374, 2.893, 22.616], [8.403, 1.503, 18.591], [3.128, 7.03, 22.9], [9.763, 8.068, 19.003], [4.885, 10.87, 22.417], [2.878, 5.895, 18.168], [3.128, 8.466, 24.425], [4.882, 5.62, 22.418], [4.877, 4.364, 24.0], [8.366, 0.661, 15.657], [5.83, 9.603, 16.211], [9.906, 2.828, 18.145], [8.377, 8.143, 22.614], [6.586, 9.617, 20.661], [6.448, 4.328, 20.583], [8.376, 5.617, 22.42], [5.232, 8.24, 14.87], [1.597, 5.851, 19.944], [4.634, 5.526, 17.215], [4.879, 8.145, 22.612], [10.124, 1.778, 22.902], [7.776, 9.495, 18.458], [8.389, 3.984, 19.05], [1.504, 9.835, 12.872], [6.588, 6.864, 20.853], [8.376, 10.868, 22.42], [4.896, 10.776, 20.239], [6.626, 5.654, 24.377], [10.078, 6.524, 20.533], [3.755, 9.398, 14.258], [1.235, 7.676, 18.888], [1.375, 10.869, 22.416], [6.582, 2.917, 19.085], [10.13, 8.466, 24.426], [2.895, 8.209, 17.813], [4.88, 9.614, 24.0], [1.374, 2.893, 22.608], [8.142, 5.523, 20.327], [2.496, 10.137, 17.402], [3.26, 1.47, 20.702], [2.858, 4.212, 20.479], [6.628, 7.028, 22.904], [4.877, 2.895, 22.61], [10.126, 7.029, 22.901], [6.627, 10.904, 24.378], [3.128, 0.407, 24.368], [7.207, 8.287, 14.331], [3.125, 3.216, 24.424], [10.102, 1.861, 20.734], [4.634, 5.263, 20.342], [3.222, 6.767, 20.77], [10.127, 3.216, 24.427], [1.65, 7.794, 16.052], [1.563, 2.548, 20.317], [9.869, 1.602, 13.171], [0.582, 4.13, 19.259], [9.721, 8.296, 16.976], [5.07, 7.202, 12.813], [0.234, 1.814, 16.434], [5.45, 6.022, 14.977], [6.783, 5.2, 16.899], [8.088, 6.93, 18.884], [8.601, 7.794, 13.214], [7.005, 10.851, 17.064], [7.525, 6.067, 12.748], [10.105, 0.675, 14.838], [6.198, 5.385, 13.563], [3.175, 2.242, 16.742], [6.76, 2.597, 16.846], [1.22, 1.686, 18.55], [1.981, 1.216, 16.901], [9.198, 3.882, 16.505], [5.622, 1.085, 18.558], [1.833, 0.638, 14.987], [5.299, 6.496, 18.77], [10.535, 7.882, 15.558], [7.089, 4.118, 14.427], [9.784, 9.498, 20.27], [7.542, 3.942, 16.128]]}, "run_times": ["melt and quench of 2 cells with the learned potential PET-MAD, 64 runs (170 atoms): 2,926 to 6,431 s each on 4 vCPUs (AMD EPYC, Intel Xeon).", "r²SCAN relaxation, 128 runs (170 atoms): 110 to 1,240 s each on 16 vCPUs (AMD EPYC, Intel Xeon).", "HSE06 single point, 3 runs (170 atoms): 637 to 2,384 s each on 16 vCPUs (AMD EPYC, Intel Xeon)."]}